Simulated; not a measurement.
{"fragment": "O3", "formula": "O3", "covered_by": "PhEt*, 2 in the cell, or 1.3 a nm²", "abbreviations": {"PhEt": "ethylbenzene, C8H10"}, "face": "Ru(0001)", "about": "Part of a network of reactions for the thermal atomic layer deposition of Ru on itself. The slab was cut from the crystal at rev-vdW-DF2's lattice (a = 2.711, c = 4.276 Å), and is 6.4 Å thick, with its lowest 50% of atoms held. In rev-vdW-DF2's tests of this slab with Cl, CO and an adatom, a finer k-mesh than the energies' moved an energy of adsorption by up to 0.01 eV (0.5%), a wider cell (where the site was the same) by 0.01 eV (0.6%), and more held layers by 0.07 eV (3.3%), where the percentages are of those energies' mean size.", "method": "Plane-wave PAW DFT in our DFT code. rev-vdW-DF2 made the structures and vibrations, from starts that learned potentials proposed, and r²SCAN+rVV10, optB88-vdW and RPBE are single points on those structures. optB88-vdW is close kin to rev-vdW-DF2, so their agreement shows little. RPBE has no dispersion, so it binds large fragments too weakly, to the slab and to each other. A star marks what is adsorbed. Energies are electronic, with no zero-point energy unless they say so. PET-MAD ran with D3 dispersion. The slab is Ru100, with its lowest 50 atoms held, in a cell of 1.59 nm² by 25 Å, with a dipole correction. Its k-mesh is 2×2 shifted for structures and 3×3 shifted for energies, which are extrapolated from a Gaussian smearing of 0.2 eV. Each energy had a search for lower electronic states. rev-vdW-DF2's also tested for a magnet, and the other methods have spin only where it found one. In a bond or a structure the slab's atoms are marked (s) and the layer's (l), and z is from the slab's highest atom under the layer alone. Atoms count as bonded within 1.22 times the sum of their covalent radii plus 0.1 Å, and hollows of different stacking aren't told apart. The layer's copies are spectators, and whatever the equation names is added to them. Every structure has that same count, which stay whole on the slab but are arranged anew, and its energy is taken against the layer alone, as its own search arranged it, which needn't be the lowest way. What is added can squeeze the spectators into the rest of a small cell, which can cost more than on a wide face at this coverage. Only a metal atom that is added, bare or in a complex, may bond to spectators, and not if one of its ligands is their like. Any other bond to one counts as another species, and so as another step. Whether such a layer would form, or last at a process's temperature, isn't tested here.", "the_layer_alone_in_rev-vdW-DF2": {"copies_by_their_bonds": {"C to 1 Ru (×5)": 2}}, "known_errors": ["Against 9 binding energies of H, O and small molecules on Ru, Rh and Ir, derived from measurements, the mean absolute error was 0.33 eV (29% of the mean size) in rev-vdW-DF2, 0.49 (43%) in r²SCAN+rVV10, 0.33 (29%) in optB88-vdW and 0.29 (25%) in RPBE. In rev-vdW-DF2, all of them were too strong. RPBE's error is mostly that of NH₃ and two alkanes, which it binds too weakly or not at all. In rev-vdW-DF2, 7 differences between them of over 0.2 eV (0.61 on average) were 25% off, and 100% had the right sign. So rev-vdW-DF2 missed our pass mark (0.2 eV and 25%, with differences under 50% off and 85% right in sign). Trends between faces are barely tested. No measured case had a halogen, a precursor or a large ligand, or was on Mo or a compound.", "That check is of clean faces. Among spectators only two values were checked, water's binding among O on Ru and CO's barrier to burning among O on Rh (with 0.44 of a layer, against the measured 0.5), and the mean absolute error was 0.18 eV (20% of the mean size) in rev-vdW-DF2, 0.33 (37%) in r²SCAN+rVV10, 0.18 (21%) in optB88-vdW and 0.27 (30%) in RPBE. These are too few for a pass.", "A lower arrangement may exist. A fragment that is no step's reactant has seldom had such a start.", "Of 161 random states and tops on covered faces, a search twice as long from another seed found one lower by over 0.1 eV for 29 (18%), by 1.12 eV at most, and only a higher one for 25. It found one for 1 of the 2 that had none.", "In 14 random cases with no spin in the narrower cells, VASP's r²SCAN+rVV10 gave the saddles' heights over their two ends within 0.008 eV of this program's on average (1.0% of their mean size), and 0.04 eV at worst."], "search": "The learned potential PET-MAD relaxed 56 starts, and then 32 changes to the lowest. The starts brought the free molecule down onto the layer or into a hole in it, or took its poses from the clean face, so a lower form may lie behind a barrier. Some were set aside, as it broke up (49 starts). Another learned potential relaxed the lowest again. DFT relaxed 5 of the proposed structures.", "outcome": "No minimum was found in which it and the layer both stay whole, with no bond between them that would count as another species. In rev-vdW-DF2 the lowest of the starts that broke gave 3 O*.", "run_times": ["a search for a fragment's layers with the learned potential PET-MAD (208 atoms): 3,954 s on 16 vCPUs (AMD EPYC).", "anneals by molecular dynamics, and relaxations with a learned potential, and not DFT (136 atoms): 114 s on one shared H100.", "relaxations with a learned potential, and not DFT, 2 runs (136 to 139 atoms): 2 s each on one shared H100.", "rev-vdW-DF2 relaxation of a slab in our DFT code, 9 runs (136 to 139 atoms): 252 to 1,930 s each on 16 vCPUs (AMD EPYC).", "rev-vdW-DF2 single point on a slab in our DFT code, with a search for lower electronic states, 5 runs (136 to 139 atoms): 80 to 2,154 s each on 16 vCPUs (AMD EPYC).", "a search for a fragment's poses with the learned potential PET-MAD (103 atoms): 929 s on 16 vCPUs (AMD EPYC).", "a search for a fragment's poses among spectators with the learned potential PET-MAD, 2 runs (139 atoms): 1,254 to 1,826 s each on 16 vCPUs (AMD EPYC, Intel Xeon).", "r²SCAN+rVV10 single point on a slab in our DFT code, with a search for lower electronic states, 2 runs (136 atoms): 437 to 548 s each on 16 vCPUs (AMD EPYC).", "optB88-vdW single point on a slab in our DFT code, with a search for lower electronic states, 2 runs (136 atoms): 120 to 172 s each on 16 vCPUs (AMD EPYC).", "RPBE single point on a slab in our DFT code, with a search for lower electronic states, 2 runs (136 atoms): 109 to 134 s each on 16 vCPUs (AMD EPYC).", "rev-vdW-DF2 relaxation with a molecule's height held in our DFT code, with the learned potential PET-MAD choosing the steps, 2 runs (139 atoms): 472 to 516 s each on 16 vCPUs (AMD EPYC).", "r²SCAN+rVV10 single point on a slab in our DFT code, with a search for lower electronic states (139 atoms): 1,075 s on 32 vCPUs (AMD EPYC).", "optB88-vdW single point on a slab in our DFT code, with a search for lower electronic states (139 atoms): 539 s on 32 vCPUs (AMD EPYC).", "RPBE single point on a slab in our DFT code, with a search for lower electronic states (139 atoms): 517 s on 32 vCPUs (AMD EPYC)."]}